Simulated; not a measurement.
{"formula": "BaVSe3", "space_group": "P2_1/m", "property": "effective masses", "method": {"name": "r²SCAN+rVV10 without spin–orbit coupling or phonons, as the bare bands' conductivity masses, averaged over each edge's carriers at 300 K", "program": "The DFT code and BoltzTraP2 26.3.1", "known_error": "We have no test on magnets or on bands as narrow as its holes', whose masses depend strongly on the functional, and whose real carriers often hop as small polarons."}, "notes": ["A carrier's mass is the harmonic mean over directions.", "The distance to the next band is the least at one k-point, among the states within 0.1 eV of the edge.", "A density-of-states mass is that of one band with both spins which would hold as many carriers.", "The moments are held in their order, which a real crystal may have lost at 300 K. Another order, even of nearly the same energy, can halve or double a heavy mass.", "Coordinates of k are in the reciprocal axes of the conventional cell.", "The remaining notes are on the crystal's structure and ground state.", "Without a U, the gap in r²SCAN+rVV10 of a compound with moments on an open d shell can be several times too narrow.", "r²SCAN+rVV10 can choose the wrong magnetic order, or give one to a crystal that really has none."], "caution": "Some of these results are doubtful; see the notes after them.", "structure": {"cell": {"a": 6.44, "b": 6.765, "c": 6.656, "beta": 109.94}, "sites": [["Ba", "2e", 0.2121, 0.25, 0.3044], ["V", "2e", 0.5817, 0.25, 0.9509], ["Se", "2e", 0.8565, 0.25, 0.8116], ["Se", "4f", 0.3257, 0.5071, 0.7521]], "relaxed_in": "r²SCAN+rVV10", "starting_structure": "a calculated one from the Alexandria database"}, "values": {"electron_mass_mₑ": 1.6, "electron_masses_by_direction_mₑ": {"along b": 0.92, "at 8° from the normal to the bc plane": 1.8, "at 8° from c": 4.2}, "electron_density_of_states_mass_mₑ": 1.2, "effective_density_of_conduction_states_at_300_K_per_cm3": 3.5e+19, "conduction_bottom_at": "Γ", "distance_to_the_next_conduction_band_of_its_spin_eV": 0.16, "distance_to_the_conduction_bottom_of_the_other_spin_eV": 0.49, "hole_mass_mₑ": 8.3, "hole_masses_by_direction_mₑ": {"along b": 3.7, "along [101]": 17, "along [10−1]": 32}, "hole_density_of_states_mass_mₑ": 12, "effective_density_of_valence_states_at_300_K_per_cm3": 9.9e+20, "valence_top_at": "near k = (0.31, 0.46, 0.02)", "distance_to_the_next_valence_band_of_its_spin_eV": 0.0, "distance_to_the_valence_top_of_the_other_spin_eV": 0.13}, "ground_state": {"method": "r²SCAN+rVV10", "program": "dft", "energy_above_hull_meV_per_atom": 26, "magnetic_order": "ferromagnetic", "kind_of_order_is_decided_in_this_method": false}, "notes_on_the_results": {"notes": ["HSE06 puts the valence top near k = (0.25, 0, −0.56), so the holes' masses may differ from these.", "The remaining notes are on the crystal's structure and ground state.", "The crystal's relaxation began in space group P2_1/c with 20 atoms in the primitive cell, and ended within 0.03 Å of the higher symmetry of space group P2_1/m.", "The crystal lies 26 meV per atom above another structure of this formula, one from the Materials Project in space group Cmc2_1.", "Another structure of this formula, a measured one (COD 1521756) in space group P6_3/mmc, lies 12 meV per atom below the crystal.", "The magnetic order is undecided, since the lowest states are too close to rank with confidence.", "The gap depends on the order: in r²SCAN+rVV10 and on the same k-points, another state, with opposed spins and no net moment, has a gap that is 0.09 eV wider."]}, "run_times": {"this_property": ["r²SCAN+rVV10 single point with band energies, 7 runs (10 atoms, 144 k-points, spin-polarised): from 16 s (bands at 1 k-point) to 65 s (bands at 283 k-points) on 16 vCPUs (Intel Xeon), summing to 5.2 min.", "BoltzTraP2, band interpolation and Boltzmann transport (10 atoms, 9 bands, 652 irreducible k-points): 26 s on 4 vCPUs (Intel Xeon).", "Together these used 85 vCPU-minutes."]}}